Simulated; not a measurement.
{"formula": "Ag3PO4", "space_group": "P-43n", "property": "relaxed structure and formation energy", "method": {"name": "r²SCAN", "program": "dft", "known_error": "On oxides and halides in our tests, it missed measured formation enthalpies by 0.07 eV per atom and volumes by 1% on average. Its competing phases and elements may have used one too. Put on one zero, their energies agreed within 0.13 meV per atom in nine of ten, but about one magnetic run in fifty ended in another state."}, "notes": ["A learned potential took the relaxation's first steps, and DFT finished it. No distortion of lower symmetry was looked for, except any that an order of spins or orbitals brings, so the crystal may be unstable against one.", "The hull is built from a list of measured and predicted phases of these elements, in the same method. Most of those were relaxed by a learned potential and then loosely by DFT, which in a few left the potential's cell as it was.", "In our tests the cohesive energies of 22 transition metals missed by 0.4 eV per atom on average, and a compound carries its elements' errors in proportion.", "The formation energy is relative to fcc Ag, black P (measured enthalpies usually start from red P or else from white P, which lies higher) and O₂ molecules.", "A real form can lie above another if it is made at high pressure or temperature. DFT can also misrank two forms, as r²SCAN puts rutile above anatase, and hcp Co above bcc.", "r²SCAN puts Cu's and Ag's filled d levels too high, so such a compound's gap is typically 0.8 to 1.5 eV too narrow, and can close."], "caution": "Some of these results are doubtful; see the notes after them.", "structure": {"cell": {"a": 6.019}, "sites": [["Ag", "6c", 0.25, 0.5, 0], ["P", "2a", 0, 0, 0], ["O", "8e", 0.1488, 0.1488, 0.1488]], "relaxed_in": "r²SCAN", "before_relaxation": {"source": "a measured one from the Crystallography Open Database", "space_group": "P-43n", "cell": {"a": 6.026}, "sites": [["Ag", "6c", 0.25, 0.5, 0], ["P", "2a", 0, 0, 0], ["O", "8e", 0.1486, 0.1486, 0.1486]]}}, "values": {"formation_energy_eV_per_atom": -1.222, "energy_above_hull_meV_per_atom": 12, "cohesive_energy_eV_per_atom": 4.14, "band_gap_eV": 0.59, "gap_is_direct": false, "least_direct_gap_eV": 0.72, "density_g_per_cm3": 6.37, "volume_Å3_per_atom": 13.63, "magnetic_order": "none", "dimensions_of_bonding": 3, "is_polar": false, "nearest_neighbours_Å": {"P–O": 1.55, "Ag–O": 2.38}, "neighbours": {"Ag": "4 O at 2.38 Å and 2 Ag at 3.01 Å [AgO₄, with angles of 94 and 150°]", "P": "4 O at 1.55 Å", "O": "1 P at 1.55 Å and 3 Ag at 2.38 Å"}, "lowest_mixture_of_other_formulas": [{"formula": "Ag2PO4", "space_group": "Fddd", "share_of_atoms": 0.875, "formation_energy_eV_per_atom": -1.335, "structure_is_by_analogy": true}, {"formula": "Ag", "share_of_atoms": 0.125}], "energy_above_that_mixture_meV_per_atom": -54}, "measured": ["Measured at an unlisted temperature: a = 6.026 Å (Masse et al., Zeitschrift für Kristallographie 144, 76, 1976; COD 1007043). The relaxed volume is 0.3% smaller. In the measured cell, the relaxed fractional coordinates put every atom within 0.01 Å of its measured place.", "The measured refractive index is 1.975, on a powder (Swanson et al., NBS Circular 539, 1955).", "Measured: density 6.37 g/cm³.", "Measured: formation enthalpy -988.31 kJ/mol.", "Measured: formation enthalpy -990 kJ/mol (cubic, 298 K).", "Measured: volume 13.68 Å³/atom (diffraction)."], "notes_on_the_results": {"notes": ["With a gap as narrow as this crystal's, r²SCAN can put the wrong valley lowest, as it does in Ge.", "Through its 4 O, Ag shares corners with 8 Ag (Ag–O–Ag 102°) and 4 P. Through its 4 O, P shares corners with 12 Ag.", "The crystal lies 12 meV per atom above another structure of this formula, one built by analogy with a form of Ag₃VO₄, in space group C2/c. That structure has a formation energy of −1.234 eV per atom and 13.8 Å³ per atom, and is listed with 16 atoms in its primitive cell. On its own mesh of k-points, that structure's gap is 0.8 eV in r²SCAN (a full calculation, which looks between those k-points, may find it up to 1 eV narrower, or closed).", "The relaxed crystal is itself among the listed phases, one from the Materials Project, and the Materials Project or the COD lists a sample in its space group.", "No lower state came from starting with parallel or opposed spins.", "The band gap is indirect, from M to Γ. The least direct gap lies at Γ."]}, "run_times": {"relaxation_and_ground_state": ["r²SCAN single point, 4 runs (16 atoms): from 8 s (54 k-points, light settings) to 43 s (256 k-points) on 4 vCPUs, summing to 83 s.", "r²SCAN relaxation (16 atoms, 5×5×5 k-mesh, 6 steps): 10 s on 4 vCPUs (AMD EPYC 9R45).", "r²SCAN single point with band energies, 3 runs (16 atoms, 5×5×5 k-mesh): from 7 s (bands at 6 k-points) to 16 s (bands at 36 k-points) on 4 vCPUs (AMD EPYC 9R45), summing to 36 s.", "Together these used 8.6 vCPU-minutes."]}}